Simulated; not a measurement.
{"material": "amorphous SiO₂/largely crystalline HfO₂ with an oxide layer of 75% La and 25% P", "family": "dipole layers between amorphous silica and largely crystalline hafnia", "design": {"dopant": "La", "codopant": "P", "share": 25}, "added_cations_1e14_per_cm2": {"La": 5.44, "P": 1.81}, "method": "Learned potentials made this structure. NEP89 quenched the two films, and PET-MAD relaxed them, and then, with every mass set to 25 u, melted the middle of the stack at 5000 K, held it at 3200 K for 4.5 ps, cooled it to 1400 K in 9 ps and then to 100 K, and relaxed it. r²SCAN at 500 eV (PAW, Γ point, dipole correction) then relaxed it for up to 12 steps, towards 0.12 eV/Å. Atoms tagged 0 stayed where the potentials put them, and those tagged 2 moved as one body. The undoped stacks' and crystalline oxides' values were calculated beforehand in the DFT code, with the same PAW files. A threshold shift is the vacuum step of a blank, which is the same stack with a layer of HfO₂, less this stack's. In trials with P alone, no chain of bonds joined the silica to the hafnia in 3 of 16 cells. The shift of such a cell is that of two separate faces with the oxide between them, and not of a bonded gate stack.", "check_against_measurements": "This method missed its check: for six elements, differences between mean shifts were 0.32 V off, where 0.25 was allowed and predicting no change gives 0.44. That supports a large change's direction, and not its size. The other quantities are unchecked. No measured shift was compared for P.", "limits": "There is no silicon channel, gate metal or fixed charge, and the layer was put at the interface by hand. The potentials have no explicit long-range electrostatics. PET-MAD's energies favour large dipoles more than r²SCAN's do, so it probably exaggerates differences between layers. The slab's free faces can set its gap. The melt's height is fixed by an assumed volume for each oxide, which the added thickness mostly repeats.", "note": "This is one small glass. Its step scatters from glass to glass by 0.6 to 1.2 V, depending on the layer, so only the mean of many is a prediction. A state's shares are as the DFT code divides it among the atoms, and another division would give other shares.", "zero_of_the_shifts": "The blank only adds HfO₂ to HfO₂, which should shift nothing, yet its vacuum step lies 0.26 ± 0.05 V from that of the stack with no layer, for an unknown cause. So the zero of these shifts is unsure by about that much, and those from the blank were mostly more negative than the measured ones.", "threshold_shift_of_all_cells_V": {"mean": -0.515, "standard_error": 0.074, "cells": 128, "mean_from_the_stack_with_no_layer": -0.25}, "r2SCAN": {"vacuum_step_hafnia_less_silica_eV": -0.8, "slab_gap_eV": 3.83, "highest_filled_state_shares": {"O": 0.95, "Si": 0.0, "Hf": 0.05, "La": 0.0, "P": 0.0}, "lowest_empty_state_shares": {"O": 0.57, "Si": 0.02, "Hf": 0.22, "La": 0.18, "P": 0.01}, "threshold_shift_V": -1.025, "largest_force_left_eV_per_angstrom": 0.111, "dopants": {"La": {"effective_coordination_number": 4.42, "oxygen_bond_angstrom": 2.342, "share_of_its_oxygens_on_Si": 0.46, "share_of_its_oxygens_on_Hf": 0.54}, "P": {"effective_coordination_number": 3.94, "oxygen_bond_angstrom": 1.536, "share_of_its_oxygens_on_Si": 0.25, "share_of_its_oxygens_on_Hf": 0.62}}, "Si_O_Si_bridges": 40, "oxygens_on_one_Si": 16, "O_O_bonds": 0}, "structure_from_the_learned_potentials": {"cell_angstrom": [10.5, 10.5, 30.0], "elements": "O Si O O O O O O Si Si O O O Si O O O Si O O Si O O O Si Si O Si Si Si Si O O O O O O Si Si O Si O Si O O O O O Si Si O O O Si O O O Si O O Si O Si O O Si Si O O O O O Hf O O O Hf O O O O O O O O O Hf O Hf O O O O O O O Hf O O O O O Hf O Hf O O O Hf O Hf Hf Hf O O O Hf O Hf Hf O O O Hf Hf O Hf O Hf O O Hf O O O Hf O Hf Hf Hf O Hf O O O O La O La O La P O La La O O O O O O P La O O O", "tags": "1100001100011111010100011011000110001000100101011100010010010101011010002121112222112222121221221112211112122222121211112112212221221111121221111111111111111111111111", "positions_angstrom": [[9.738, 4.461, 12.264], [0.689, 1.286, 9.485], [7.84, 9.416, 5.861], [8.157, 5.403, 7.65], [1.144, 0.239, 6.108], [3.814, 4.537, 5.848], [7.397, 8.807, 10.402], [6.941, 0.838, 9.839], [5.002, 1.686, 6.383], [2.759, 5.348, 6.811], [5.724, 2.92, 5.637], [4.098, 0.79, 15.216], [4.925, 9.648, 10.404], [0.176, 3.053, 11.81], [8.832, 9.43, 12.652], [5.262, 6.733, 12.767], [7.448, 3.324, 9.159], [8.658, 5.39, 11.483], [1.737, 1.59, 8.23], [4.06, 9.434, 20.903], [8.158, 5.497, 6.023], [0.932, 2.723, 5.91], [3.029, 6.828, 6.229], [9.113, 5.196, 9.949], [0.42, 7.275, 16.413], [9.995, 9.21, 8.913], [9.977, 8.584, 10.392], [3.092, 1.109, 13.95], [6.322, 9.556, 6.427], [4.019, 7.942, 6.845], [8.679, 4.283, 8.701], [5.167, 5.789, 10.246], [7.126, 5.002, 11.776], [1.177, 5.092, 6.71], [6.14, 9.698, 8.045], [0.122, 8.522, 5.865], [1.874, 2.059, 14.525], [4.744, 5.787, 8.707], [5.435, 4.437, 6.092], [9.903, 0.354, 8.963], [5.578, 5.465, 11.787], [5.652, 0.36, 5.767], [0.051, 3.935, 6.488], [8.78, 6.942, 11.931], [9.838, 3.474, 7.882], [5.136, 2.66, 10.401], [8.956, 8.503, 7.901], [1.496, 0.404, 10.559], [0.7, 1.826, 15.648], [6.25, 2.208, 9.298], [4.578, 7.365, 8.282], [5.369, 8.294, 6.013], [9.338, 4.465, 5.534], [8.661, 8.479, 11.366], [8.583, 6.984, 5.623], [2.973, 9.179, 6.754], [0.108, 2.631, 10.223], [1.333, 9.26, 6.711], [5.412, 1.902, 7.928], [4.703, 4.241, 12.386], [9.041, 8.372, 6.279], [6.395, 2.103, 12.647], [1.845, 1.586, 6.61], [1.679, 6.432, 17.141], [5.596, 4.886, 7.654], [5.038, 2.652, 12.041], [6.323, 9.832, 9.668], [3.397, 1.702, 6.2], [0.599, 8.886, 16.682], [3.217, 5.222, 8.394], [0.969, 8.95, 8.268], [6.674, 5.241, 5.393], [6.71, 7.626, 24.18], [2.165, 3.633, 19.7], [0.166, 5.888, 24.554], [3.447, 9.08, 17.572], [7.585, 1.138, 18.647], [1.358, 8.799, 19.492], [2.608, 9.384, 24.601], [5.413, 9.375, 24.55], [2.926, 4.128, 22.777], [0.207, 4.139, 22.591], [8.998, 7.695, 19.261], [9.855, 2.475, 20.885], [2.609, 5.878, 24.595], [8.182, 0.629, 22.79], [6.708, 0.627, 24.177], [7.854, 9.38, 24.607], [0.539, 4.382, 20.485], [0.213, 0.63, 22.594], [6.631, 2.089, 20.098], [0.158, 2.391, 24.545], [2.932, 0.629, 22.786], [4.41, 5.623, 20.825], [5.463, 7.62, 22.592], [8.185, 7.633, 22.796], [0.011, 7.67, 20.546], [8.064, 3.109, 14.906], [4.208, 2.347, 20.899], [5.456, 4.125, 22.584], [2.602, 2.383, 24.596], [1.709, 7.664, 12.336], [2.959, 2.591, 18.346], [9.344, 0.276, 18.851], [5.103, 0.541, 20.375], [0.215, 7.645, 22.601], [2.534, 10.186, 13.391], [8.179, 4.135, 22.784], [4.047, 5.878, 23.067], [7.85, 2.38, 24.596], [9.297, 5.883, 23.08], [1.459, 4.132, 24.174], [1.772, 9.992, 17.975], [5.462, 0.622, 22.589], [9.695, 9.46, 21.081], [5.412, 5.871, 24.546], [4.897, 10.231, 16.661], [6.856, 6.818, 17.839], [8.689, 5.736, 18.783], [5.007, 6.856, 14.738], [5.407, 2.378, 24.543], [3.138, 6.012, 15.147], [1.502, 6.254, 20.408], [1.464, 7.633, 24.184], [1.459, 0.632, 24.179], [10.197, 0.65, 15.2], [4.048, 9.379, 23.073], [7.854, 5.876, 24.605], [9.292, 2.384, 23.071], [10.135, 4.46, 18.757], [0.164, 9.391, 24.565], [4.043, 2.379, 23.066], [6.506, 10.034, 19.313], [10.318, 3.256, 15.967], [4.264, 0.958, 18.364], [6.048, 5.09, 17.437], [1.743, 0.961, 19.438], [6.704, 4.128, 24.172], [0.048, 0.693, 20.458], [9.301, 9.384, 23.085], [2.933, 7.631, 22.789], [5.457, 3.928, 20.432], [1.598, 1.438, 16.987], [9.442, 5.83, 20.892], [4.783, 3.716, 18.431], [1.604, 3.682, 12.147], [3.494, 7.426, 19.821], [9.539, 6.797, 17.013], [2.841, 9.258, 11.003], [2.662, 4.116, 16.783], [1.484, 5.632, 13.168], [2.894, 5.598, 16.651], [5.481, 8.546, 15.6], [0.477, 9.252, 13.779], [8.131, 1.176, 13.586], [3.81, 1.809, 12.685], [7.001, 4.738, 19.336], [4.12, 6.13, 17.42], [5.921, 5.374, 15.457], [8.169, 4.66, 16.841], [8.417, 2.328, 17.287], [8.737, 3.354, 16.22], [8.078, 8.704, 17.491], [6.813, 0.251, 16.864], [10.031, 1.867, 12.657], [0.485, 7.095, 14.817]]}, "structure_after_r2SCAN": {"cell_angstrom": [10.5, 10.5, 30.0], "elements": "O Si O O O O O O Si Si O O O Si O O O Si O O Si O O O Si Si O Si Si Si Si O O O O O O Si Si O Si O Si O O O O O Si Si O O O Si O O O Si O O Si O Si O O Si Si O O O O O Hf O O O Hf O O O O O O O O O Hf O Hf O O O O O O O Hf O O O O O Hf O Hf O O O Hf O Hf Hf Hf O O O Hf O Hf Hf O O O Hf Hf O Hf O Hf O O Hf O O O Hf O Hf Hf Hf O Hf O O O O La O La O La P O La La O O O O O O P La O O O", "tags": "1100001100011111010100011011000110001000100101011100010010010101011010002121112222112222121221221112211112122222121211112112212221221111121221111111111111111111111111", "positions_angstrom": [[9.773, 4.383, 12.223], [0.683, 1.286, 9.481], [7.84, 9.416, 5.861], [8.157, 5.403, 7.65], [1.144, 0.239, 6.108], [3.814, 4.537, 5.848], [7.473, 8.815, 10.406], [7.014, 0.833, 9.794], [5.002, 1.686, 6.383], [2.759, 5.348, 6.811], [5.724, 2.92, 5.637], [4.491, 0.694, 15.053], [5.027, 9.657, 10.428], [0.188, 3.016, 11.776], [8.962, 9.278, 12.681], [5.269, 6.578, 12.848], [7.448, 3.324, 9.159], [8.699, 5.324, 11.482], [1.737, 1.59, 8.23], [4.556, 8.904, 20.735], [8.158, 5.497, 6.023], [0.932, 2.723, 5.91], [3.029, 6.828, 6.229], [9.121, 5.196, 9.935], [0.527, 6.69, 16.143], [9.995, 9.21, 8.913], [10.019, 8.534, 10.368], [3.331, 0.946, 13.91], [6.322, 9.556, 6.427], [4.019, 7.942, 6.845], [8.679, 4.283, 8.701], [5.157, 5.765, 10.261], [7.153, 4.932, 11.76], [1.177, 5.092, 6.71], [6.14, 9.698, 8.045], [0.122, 8.522, 5.865], [2.172, 1.949, 14.481], [4.744, 5.787, 8.707], [5.435, 4.437, 6.092], [9.903, 0.354, 8.963], [5.611, 5.382, 11.787], [5.652, 0.36, 5.767], [0.051, 3.935, 6.488], [8.775, 6.877, 11.913], [9.838, 3.474, 7.882], [5.155, 2.625, 10.35], [8.956, 8.503, 7.901], [1.492, 0.432, 10.559], [0.973, 1.588, 15.526], [6.283, 2.187, 9.272], [4.578, 7.365, 8.282], [5.369, 8.294, 6.013], [9.338, 4.465, 5.534], [8.727, 8.401, 11.353], [8.583, 6.984, 5.623], [2.973, 9.179, 6.754], [0.043, 2.615, 10.188], [1.333, 9.26, 6.711], [5.412, 1.902, 7.928], [4.695, 4.147, 12.341], [9.041, 8.372, 6.279], [6.504, 2.12, 12.56], [1.845, 1.586, 6.61], [1.816, 5.967, 16.952], [5.596, 4.886, 7.654], [5.106, 2.566, 11.979], [6.396, 9.826, 9.659], [3.397, 1.702, 6.2], [0.598, 8.326, 16.359], [3.217, 5.222, 8.394], [0.969, 8.95, 8.268], [6.674, 5.241, 5.393], [7.216, 7.076, 24.015], [2.549, 3.014, 19.638], [0.673, 5.337, 24.388], [3.448, 9.071, 16.934], [8.18, 0.594, 18.581], [1.731, 8.228, 19.167], [3.115, 8.833, 24.436], [5.92, 8.824, 24.385], [3.433, 3.578, 22.612], [0.714, 3.589, 22.425], [9.422, 7.161, 19.038], [10.299, 1.901, 20.691], [3.115, 5.327, 24.429], [8.689, 0.079, 22.624], [7.215, 0.076, 24.012], [8.361, 8.829, 24.441], [0.94, 3.876, 20.305], [0.72, 0.08, 22.428], [7.111, 1.58, 19.919], [0.665, 1.84, 24.379], [3.439, 0.078, 22.62], [4.827, 5.097, 20.702], [5.97, 7.07, 22.426], [8.692, 7.083, 22.63], [0.422, 7.156, 20.325], [8.086, 2.426, 15.145], [4.682, 1.778, 20.763], [5.962, 3.575, 22.419], [3.109, 1.832, 24.43], [1.902, 7.618, 12.217], [3.308, 2.037, 18.229], [10.034, -0.292, 18.608], [5.625, 0.006, 20.218], [0.722, 7.094, 22.436], [2.693, 10.028, 13.452], [8.686, 3.584, 22.618], [4.553, 5.327, 22.902], [8.356, 1.829, 24.43], [9.804, 5.333, 22.914], [1.965, 3.581, 24.008], [1.698, 9.555, 17.649], [5.968, 0.072, 22.424], [10.179, 8.94, 20.905], [5.918, 5.32, 24.38], [5.185, 10.037, 16.496], [6.977, 6.352, 17.901], [9.037, 5.217, 18.658], [5.217, 6.59, 14.855], [5.914, 1.828, 24.377], [3.384, 5.591, 15.067], [1.918, 5.714, 20.258], [1.971, 7.083, 24.018], [1.966, 0.082, 24.013], [10.562, 0.348, 15.067], [4.555, 8.828, 22.907], [8.361, 5.326, 24.439], [9.799, 1.833, 22.905], [10.555, 4.033, 18.568], [0.671, 8.841, 24.399], [4.55, 1.829, 22.9], [7.108, 9.483, 19.26], [10.5, 2.97, 15.732], [4.804, 0.516, 18.268], [6.311, 4.625, 17.355], [2.242, 0.362, 19.213], [7.211, 3.577, 24.007], [0.602, 0.156, 20.322], [9.808, 8.833, 22.919], [3.44, 7.081, 22.623], [5.869, 3.392, 20.292], [1.804, 1.151, 16.891], [9.857, 5.311, 20.737], [5.091, 3.268, 18.319], [1.671, 3.541, 12.02], [3.887, 6.906, 19.733], [9.642, 6.214, 16.739], [2.935, 9.366, 11.057], [2.932, 3.693, 16.747], [2.082, 5.477, 12.891], [3.087, 5.169, 16.555], [5.884, 8.236, 15.703], [0.646, 8.887, 13.798], [8.22, 0.986, 13.377], [3.939, 1.602, 12.556], [7.357, 4.234, 19.228], [4.301, 5.776, 17.314], [6.218, 5.117, 15.392], [8.348, 4.144, 16.817], [9.079, 1.918, 17.415], [9.002, 2.865, 16.243], [8.18, 8.162, 17.348], [7.207, -0.092, 16.859], [10.095, 1.826, 12.645], [0.711, 6.522, 14.558]]}, "run_times": ["melt and quench of 2 cells with the learned potential PET-MAD, 64 runs (166 atoms): 2,518 to 6,995 s each on 4 vCPUs (AMD EPYC, Intel Xeon).", "r²SCAN relaxation, 128 runs (166 atoms): 120 to 967 s each on 16 vCPUs (AMD EPYC, Intel Xeon).", "HSE06 single point, 4 runs (166 atoms): 465 to 1,938 s each on 16 vCPUs (AMD EPYC, Intel Xeon)."]}